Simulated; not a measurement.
{"formula": "CdInPS", "space_group": "R3m", "property": "point defect", "of": {"defect": "O on P's site"}, "method": {"name": "r²SCAN+rVV10 supercell at one k-point, searched from several starting structures in PBEsol, corrected for its size, and set against HSE06's band edges", "program": "VASP 6.6.1, with our DFT code for the band edges and the permittivity, and pydefect 0.10.1 for the correction"}, "notes": ["Charges from +1 to −1 were calculated, in a supercell of 48 atoms whose images lie 11.0 Å apart. There, at one mean-value k-point, away from Γ, VASP relaxed eleven defect structures with PBEsol, and then, with r²SCAN+rVV10, the best at each charge that the defect held. A relaxation stops, often at its first step in the second functional, once it is predicted to gain under 4 meV more in the first or 8 meV in the second, and that gain is counted. One that runs out of steps may have up to 50 meV left. The size correction (after Kumagai and Oba) uses a static permittivity of 10.6 to 10.8 by axis.", "O₂ is taken as no richer than at 1000 K and 1 bar, and all else is at 0 K.", "Only the nearest neighbours are listed, so longer bonds may be left out.", "The remaining notes are on the crystal's structure and ground state.", "The gap in r²SCAN+rVV10 is typically 20 to 30% too narrow, by our tests."], "values": {"host_band_gap_eV": 1.58, "stable_charges": [1, 0], "transition_levels": [{"charges": "+1/0", "above_valence_band_eV": 1.37, "below_conduction_band_eV": 0.2}], "formation_energy_with_fermi_level_at_valence_band_top_eV": {"+1": 0.52, "0": 1.9, "-1": 3.72}, "formation_energy_with_fermi_level_in_mid_gap_eV": 1.31, "growth_for_these_energies": {"favours_the_defect": "most", "chemical_potentials_from_elements_at_0_K_eV": {"O": -3.3, "P": -0.7}, "in_equilibrium_with": ["the phases into which the crystal would decompose, in its place", "elemental In", "solid InP from the Materials Project", "solid In₂O(PO₄) from the Materials Project"]}, "unpaired_electrons": {"+1": 0, "0": 1}, "capture_of_a_carrier": {"charge_before": 0, "captures": "hole", "zero_phonon_line_eV": 1.37, "relaxation_energy_eV": 0.16, "mean_phonon_energy_meV": 28, "huang_rhys_factor": 5.6, "classical_barrier_to_nonradiative_capture_eV": 2.35, "emission_peak_if_radiative_eV": 1.22, "emission_width_at_300_K_eV": 0.22}}, "structure": {"cell": {"a": 4.148, "c": 20.371}, "sites": [["Cd", "3a", 0, 0, 0], ["In", "3a", 0, 0, 0.4966], ["P", "3a", 0, 0, 0.1242], ["S", "3a", 0, 0, 0.6208]], "relaxed_in": "r²SCAN+rVV10", "starting_structure": "a calculated one, made by putting other elements into a structure from the Materials Project or the Crystallography Open Database and relaxing it with the learned potential PET-OMat"}, "ground_state": {"method": "r²SCAN+rVV10", "program": "our DFT code", "energy_above_hull_meV_per_atom": 12, "magnetic_order": "none"}, "notes_on_the_results": {"notes": ["Aligned by the mean electrostatic potential, HSE06's valence-band top lies 0.25 eV below r²SCAN+rVV10's, and its conduction-band bottom 0.18 eV above r²SCAN+rVV10's, whose gap is 1.14 eV with the supercell's settings. Unless it is said below, a deep level stays put while those edges move, so its depth changes by that edge's shift.", "No negative state was found to be stable in the gap (though the crossing (0/−1) lies only 0.24 eV inside the conduction band).", "At a charge of +1, it has 3 In at 2.28 Å and 1 Cd at 2.44 Å, where P had 3 In at 2.52 Å and 1 Cd at 2.53 Å. At a charge of 0, with one unpaired electron and 47% of the atoms' spin on three In, one Cd and two P, it has 3 In at 2.25 Å and 1 Cd at 2.38 Å, where P had 3 In at 2.52 Å and 1 Cd at 2.53 Å.", "These energies put the crystal 12 meV per atom above its competing phases of other formulas, which is within the functional's error, so it is taken as level with them, which narrows the chemical potentials' range or fixes them.", "At a charge of 0 the defect can capture a hole from the valence-band top, which frees 1.37 eV. The atoms then move, by 1.3 amu^½ Å in mass-weighted distance, and give 0.16 eV to phonons, so the emission peaks at 1.22 eV. Of that relaxation, 0.07 eV is the correction for the cell's size, mostly for the ions' polarisation beyond it. The motion and its forces are only those within the cell. By the forces that set off that motion, the phonons' mean energy is 28 meV, and so the Huang–Rhys factor is 5.6. That makes the band 0.16 eV wide at half its height in the cold, and 0.22 eV at 300 K. The two states' parabolas cross 2.3 eV up, which is the classical barrier to capture without light. Any error in HSE06's gap passes into these energies. Stiff modes rule the phonons' mean energy, so the Huang–Rhys factor is a lower bound. In our tests in GaN, this method's emission peaks were 0.15 to 0.9 eV too low.", "At a charge of −1 the extra electrons spread widely from each of the search's usual starting structures that settled in PBEsol, whose conduction band lies too low. So four distorted starting structures were relaxed again at a k-point where that band lies 0.53 eV higher. The lowest structure that kept those electrons localised was relaxed in r²SCAN+rVV10 at the usual k-point, and kept them there too."], "on_the_method": {"known_error": "Twenty donors' levels were 0.15 eV from measured ones on average, but the seven deeper than 0.1 eV were 0.4 off and the worst 1.4; formation energies were 0.5 eV off for Schottky and Frenkel pairs, nearly all in halides, and a like calculation of neutral oxygen vacancies was 0.8 eV off."}}, "run_times": {"this_property": ["Our DFT code, r²SCAN single point, 2 runs (4 atoms): 5 s (108 k-points) and 9 s (392 k-points) on 4 vCPUs (AMD EPYC).", "Our DFT code, r²SCAN single point with band energies, 2 runs (4 atoms, 108 k-points): 5 s (bands at 3 k-points) and 8 s (bands at 68 k-points) on 4 vCPUs (AMD EPYC).", "Our DFT code, HSE06 single point (4 atoms, 196 k-points): 12 s on 16 vCPUs (AMD EPYC).", "Our DFT code, r²SCAN single point with band energies (4 atoms, 196 k-points, bands at 4 k-points): 5 s on 4 vCPUs (AMD EPYC 9R45).", "Our DFT code, r²SCAN DFPT Γ-point phonons, permittivity and Born charges with their ground state (4 atoms, 256 k-points, 864-point k-mesh for the density and further k-points of its own for the field's response): 62 s on 4 vCPUs (Intel Xeon 6975P-C).", "pydefect, finite-size charge corrections, 13 runs: 2 to 5 s each on 4 vCPUs (AMD EPYC), summing to 35 s.", "Its runs, timed or not, include those on the perfect crystal, and any on an element, but not those behind its hull of competing phases."]}}